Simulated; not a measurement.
{"formula": "Ga4Sb3As", "space_group": "P-43m", "property": "band gap's change with temperature", "method": {"name": "the non-adiabatic theory of Allen, Heine and Cardona, with r²SCAN's electrons and harmonic phonons from displaced atoms in a supercell, and a learned potential's thermal expansion", "program": "VASP 6.6.1, with our DFT code for the Born charges, the electronic permittivity and the expansion's effect on the gap; UPET 0.3.1 for the learned potentials; phonopy 4.13.0 to test the phonons; and our own scripts for the force constants, the longest polar waves, Fröhlich's estimate and the expansion", "known_error": "In our tests on tetrahedral group IV, III–V and II–VI semiconductors, 12 slopes near 300 K were typically 12% off measurement, mostly too gentle, and 15 zero-point shifts 40% off (most against the values in Miglio et al., arXiv:2011.12765), mostly too large in size, but other crystals may err far more: in LiH the method missed nearly all of the gap's measured fall from 0 to 300 K."}, "notes": ["The thermal expansion is by the quasi-harmonic approximation to first order, in the learned potential PET-OMAD, on a structure that the potential relaxed and DFT didn't. Its strains are put on the cell that is given, and DFT gives their effect on the gap.", "Such potentials' expansions are typically 10 to 20% off measurement, and sometimes far more.", "The phonons were calculated in one supercell, of 64 atoms and with one wave vector for its electrons, and interpolated to a mesh of 12×12×12, with a correction for longer polar waves.", "With Sb, spin–orbit coupling can change an edge and its shift.", "Each shift, and each change of the cell, is from the static crystal, whose atoms are at rest. A band edge's shift is positive upward in energy. The edges' wave vectors are the ground state's, and a real or warm crystal may order its valleys otherwise. Excitons, spin–orbit coupling and the phonons' anharmonicity are left out.", "The vibrations are calculated without rVV10, in the cell that was relaxed with it.", "Fröhlich's binding, αħω, is what the field of the polar phonons alone would give a carrier at its band edge, and is only for comparison. Its mass is the square of the mean of √m over directions and over the edge's bands, a polar phonon's energy from the edge.", "The remaining notes are on the crystal's structure and ground state.", "With spin–orbit coupling a gap in r²SCAN+rVV10 is usually too narrow, so it needn't be nearer the real one than the gap without."], "caution": "Some of these results are doubtful; see the notes after them.", "values": {"slope_at_300_K_meV_per_K": null, "zero_point_shift_meV": null, "shift_at_300_K_meV": null}, "structure": {"cell": {"a": 5.993}, "sites": [["Ga", "4e", 0.241, 0.241, 0.241], ["Sb", "3c", 0, 0.5, 0.5], ["As", "1a", 0, 0, 0]], "relaxed_in": "r²SCAN+rVV10", "starting_structure": "an ordered model of a disordered alloy, made by putting other elements into a structure from the Materials Project or the Crystallography Open Database and relaxing it with the learned potential PET-OMat"}, "ground_state": {"method": "r²SCAN+rVV10", "program": "our DFT code", "energy_above_hull_meV_per_atom": 24, "band_gap_eV": 0.12, "band_gap_with_spin_orbit_eV": 0.0, "magnetic_order": "none"}, "notes_on_the_results": {"notes": ["No value is given.", "In VASP's runs for the vibrations its gap is only 0.13 eV, which is under the 0.2 eV from which we trust the theory.", "The run's numbers follow all the same, and may be far off.", "At a fixed lattice, zero-point motion moves the valence edge (at Γ) by +14 meV and the conduction edge (at R) by −8, and so the gap by −23.", "At 300 K these are +39, −32 and −71 meV.", "For comparison, the long-range field of polar phonons alone would bind a hole by 2 meV (α = 0.065, with ⟨√m⟩² = 0.28 electron masses), and an electron by 1 meV (α = 0.045, with ⟨√m⟩² = 0.13 electron masses).", "That is Fröhlich's αħω, with ε∞ = 15.0, ε₀ = 16.4 and a mean polar phonon of 29 meV.", "The phonons' mean energy is 19 meV.", "The atoms' root mean square displacements along one axis at 0 and 300 K are, in pm: Ga 4.4 and 10.2; As 4.2 and 9.3; Sb 3.8 and 9.4.", "The expansion changes the volume by +0.38% at 0 K and +0.78% at 300 K.", "That would move the gap by −6 meV at 0 K and −12 meV at 300 K, with a slope of −0.032 meV/K.", "A second learned potential, PET-MAD, gives its own expansion, likewise of a structure that it relaxed, which moves the gap by −6 meV at 0 K and −13 meV at 300 K, with a slope of −0.035 meV/K.", "In all, the gap lies −28 meV from the static crystal's at 0 K, and −83 meV at 300 K.", "Near 300 K it changes by −0.242 meV/K: −0.211 by vibrations and −0.032 by expansion.", "With the static gap of 0.12 eV in r²SCAN+rVV10, that leaves 0.03 eV at 300 K.", "None of these shifts is settled.", "Halving that mesh moves the shifts at 0 and 300 K by 3 and 1 meV, and the slope by 0.01 meV/K.", "The gap is narrower than any on which the supercell's one wave vector has been tested, so that may screen the vibrations wrongly.", "In VASP's runs for the vibrations, the gap between the wave vectors of the ground state's edges is 0.13 eV before any shift.", "The remaining notes are on the crystal's structure and ground state.", "In r²SCAN+rVV10, a gap as narrow as this crystal's is often half the real one, or less."]}, "run_times": {"this_property": ["Our DFT code, r²SCAN single point (8 atoms, 256 k-points): 9 s on 4 vCPUs (AMD EPYC).", "Our DFT code, r²SCAN DFPT permittivity and Born charges with their ground state (8 atoms, 256 k-points, 256-point k-mesh for the density and further k-points of its own for the field's response): 31 s on 16 vCPUs (AMD EPYC).", "The learned potential PET-OMAD, relaxation, and quasi-harmonic phonons in supercells (8-atom unit cell): 52 s on 4 vCPUs (AMD EPYC).", "Our DFT code, r²SCAN+rVV10 single point, 7 runs (8 atoms, 256 k-points): 9 to 13 s each on 4 vCPUs (AMD EPYC), summing to 76 s.", "Our DFT code, r²SCAN+rVV10 single point with band energies, 5 runs (8 atoms): from 8 s (5×5×5 k-mesh, bands at 36 k-points) to 16 s (5×5×5 k-mesh, bands at 51 k-points) on 4 vCPUs, summing to 62 s.", "Our DFT code, r²SCAN+rVV10 single point with band energies, 2 runs (8 atoms, 256 k-points, bands at 72 k-points): 8 to 10 s each on 16 vCPUs (AMD EPYC).", "The learned potential PET-MAD, relaxation, and quasi-harmonic phonons in supercells (8-atom unit cell): 78 s on 4 vCPUs (AMD EPYC)."]}}